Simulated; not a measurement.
{"formula": "Ba8Rh3Au2", "space_group": "C2/m", "property": "plasma frequency and Fermi velocity", "method": {"name": "r²SCAN", "program": "The DFT code and BoltzTraP2 26.3.1", "known_error": "In our tests on 28 metals, its plasma frequencies missed the measured ones by 13% in the median and were mostly too high, most of all in the magnets Fe and FeSn, at 1.7 and 2.6 times the measured."}, "notes": ["BoltzTraP2 interpolated the bands from 279 irreducible k-points. The sums over the Fermi surface are at 300 K, without spin–orbit coupling. The plasma frequency is Drude's, unscreened. All electrons are taken to have one mean free path λ, which isn't calculated. Correlations that make electrons heavier are left out.", "These are the figures of the magnetic order that is given, and can change much with that order.", "The remaining notes are on the crystal's structure and ground state.", "r²SCAN can give a metal moments that are too large, or that the real one lacks, and can choose the wrong order."], "caution": "The crystal's structure or ground state is in some doubt; see the notes after the results.", "structure": {"cell": {"a": 15.029, "b": 9.117, "c": 7.709, "beta": 90.58}, "sites": [["Ba", "4i", 0.1091, 0, 0.3287], ["Ba", "4i", 0.3886, 0, 0.6474], ["Ba", "8j", 0.1157, 0.2394, 0.8308], ["Rh", "2a", 0, 0, 0], ["Rh", "4h", 0, 0.2613, 0.5], ["Au", "4i", 0.2565, 0, 0.999]], "relaxed_in": "r²SCAN", "starting_structure": "a calculated one from the Alexandria database"}, "values": {"plasma_frequency_eV": 1.78, "rms_fermi_velocity_1e5_m_per_s": 2.99, "resistivity_times_mean_free_path_1e-16_ohm_m2": 51.5, "lowest_plasma_frequency_eV": 1.59, "highest_plasma_frequency_eV": 1.96, "resistivity_times_mean_free_path_along_best_axis_1e-16_ohm_m2": 46.1, "resistivity_times_mean_free_path_along_worst_axis_1e-16_ohm_m2": 55.6, "spin_polarisation_of_current_percent": 5}, "ground_state": {"method": "r²SCAN", "program": "dft", "energy_above_hull_meV_per_atom": 33, "magnetic_order": "ferromagnetic", "kind_of_order_is_decided_in_this_method": false}, "notes_on_the_results": {"notes": ["The plasma frequency is 1.96 eV at 25° from [101], 1.76 at 11° from [10−1] and 1.59 along b, with a root mean square of 1.78.", "The resistivity times λ is 46.1 × 10⁻¹⁶ Ω m² at 31° from the normal to the ab plane, 54.0 at 4° from [10−1] and 55.6 along b, with a harmonic mean of 51.5.", "The mean plasma frequency is 1.29 eV for the majority spin and 1.23 eV for the minority spin, which add in squares. In these sums the two spins have 0.21 and 0.34 states per eV and atom, with root-mean-square velocities of 3.50 and 2.62 × 10⁵ m/s. With one relaxation time, the current's spin polarisation is 5%, in favour of the majority spin.", "The remaining notes are on the crystal's structure and ground state.", "The magnetic order is undecided, since no order with opposed spins was tried."]}, "run_times": {"this_property": ["r²SCAN single point with band energies, 5 runs (13 atoms, 192 k-points, spin-polarised): from 69 s (bands at 279 k-points) to 4.9 min (bands at 320 k-points) on 16 vCPUs, summing to 14 min.", "BoltzTraP2, band interpolation and Boltzmann transport, 3 runs (13 atoms): from 3 s (10 bands, 40 irreducible k-points) to 3 s (12 bands, 279 irreducible k-points) on 4 vCPUs (Intel Xeon), summing to 9 s.", "Together these used 3.6 vCPU-hours."]}}